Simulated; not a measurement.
{"formula": "Sc6Pt5", "space_group": "Immm", "property": "plasma frequency and Fermi velocity", "method": {"name": "r²SCAN", "program": "The DFT code and BoltzTraP2 26.3.1", "known_error": "In our tests on 28 metals, its plasma frequencies missed the measured ones by 13% in the median and were mostly too high, most of all in the magnets Fe and FeSn, at 1.7 and 2.6 times the measured."}, "notes": ["BoltzTraP2 interpolated the bands from 1173 irreducible k-points. The sums over the Fermi surface are at 300 K, without spin–orbit coupling. The plasma frequency is Drude's, unscreened. All electrons are taken to have one mean free path λ, which isn't calculated. Correlations that make electrons heavier are left out."], "values": {"plasma_frequency_eV": 3.62, "rms_fermi_velocity_1e5_m_per_s": 4.21, "resistivity_times_mean_free_path_1e-16_ohm_m2": 17.7, "lowest_plasma_frequency_eV": 2.53, "highest_plasma_frequency_eV": 4.61, "resistivity_times_mean_free_path_along_best_axis_1e-16_ohm_m2": 11.6, "resistivity_times_mean_free_path_along_worst_axis_1e-16_ohm_m2": 34.1}, "structure": {"cell": {"a": 4.541, "b": 6.686, "c": 13.652}, "sites": [["Sc", "4g", 0, 0.2563, 0], ["Sc", "8l", 0, 0.2461, 0.3366], ["Pt", "2b", 0, 0.5, 0.5], ["Pt", "4i", 0, 0, 0.1681], ["Pt", "4j", 0.5, 0, 0.3306]], "relaxed_in": "r²SCAN", "starting_structure": "a calculated one from the Alexandria database"}, "ground_state": {"method": "r²SCAN", "program": "dft", "energy_above_hull_meV_per_atom": 26, "magnetic_order": "none"}, "notes_on_the_results": {"notes": ["The plasma frequency is 4.61 eV along b, 3.41 along a and 2.53 along c, with a root mean square of 3.62. On their own k-mesh, these sums have 0.53 states per eV and atom at the Fermi level.", "The resistivity times λ is 11.6 × 10⁻¹⁶ Ω m² along b, 18.3 along a and 34.1 along c, with a harmonic mean of 17.7."]}, "run_times": {"this_property": ["r²SCAN single point with band energies, 8 runs (11 atoms, 192 k-points): from 7 s (bands at 66 k-points) to 26 s (bands at 586 k-points) on 16 vCPUs (AMD EPYC), summing to 2.4 min.", "BoltzTraP2, band interpolation and Boltzmann transport, 4 runs (11 atoms, 7 bands): from 3 s (66 irreducible k-points) to 11 s (1,173 irreducible k-points) on 4 vCPUs (Intel Xeon), summing to 21 s.", "Together these used 40 vCPU-minutes."]}}